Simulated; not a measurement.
{"formula": "C8H4Cl2N2", "space_group": "C2/c", "property": "band gap", "method": {"name": "HSE06, without phonons or spin–orbit coupling, but for the values that name the coupling", "program": "dft", "known_error": ""}, "notes": ["Coordinates of k are in the reciprocal axes of the conventional cell."], "values": {"band_gap_eV": 3.4, "gap_type": "indirect", "valence_top_at": "zone-boundary point k = (0, 1, 0)", "conduction_bottom_at": "zone-boundary point k = (0.5, 0.5, 0)", "least_direct_gap_eV": 3.52, "least_direct_gap_at": "zone-boundary point k = (0.5, 0.5, 0)", "band_gap_with_spin_orbit_eV": 3.4}, "structure": {"cell": {"a": 3.77, "b": 18.777, "c": 10.671, "beta": 94.8}, "sites": [["C", "8f", 0.1029, 0.0111, 0.3092], ["C", "8f", 0.1023, 0.1102, 0.8093], ["C", "8f", 0.1033, 0.1386, 0.3082], ["C", "8f", 0.2053, 0.076, 0.3673], ["H", "8f", 0.1319, 0.4254, 0.544], ["H", "8f", 0.1853, 0.189, 0.3511], ["N", "8f", 0.2015, 0.0516, 0.8654], ["Cl", "8f", 0.2281, 0.1898, 0.8828]], "relaxed_in": "r²SCAN+rVV10", "starting_structure": "a measured one from the Crystallography Open Database"}, "ground_state": {"method": "r²SCAN+rVV10", "program": "dft", "energy_above_hull_meV_per_atom": 291, "band_gap_eV": 2.7, "magnetic_order": "none"}, "notes_on_the_results": {"notes": ["Spin–orbit coupling doesn't change the gap in r²SCAN on this structure, and so is taken not to change HSE06's."]}, "run_times": {"this_property": ["HSE06 single point with band energies (32 atoms, 24 k-points, bands at 5 k-points): 22 s on 16 vCPUs (AMD EPYC).", "r²SCAN single point (32 atoms, 24 k-points): 10 s on 4 vCPUs (AMD EPYC).", "r²SCAN single point (32 atoms, 144 k-points): 11 s on 16 vCPUs (AMD EPYC).", "r²SCAN single point with band energies, 3 runs (32 atoms, 24 k-points): from 6 s (bands at 12 k-points) to 11 s (bands at 87 k-points) on 16 vCPUs (AMD EPYC), summing to 24 s.", "r²SCAN+SOC single point with band energies (32 atoms, 24 k-points, with a search for the band edges over many further k-points): 18 s on 16 vCPUs (AMD EPYC).", "Together these used 21 vCPU-minutes.", "Of these, the runs added for a study of the band edges with spin–orbit coupling (methods run: r²SCAN, r²SCAN+SOC) used 15 vCPU-minutes.", "A calculation may also rest on runs that weren't added for it."]}}